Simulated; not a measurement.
{"formula": "TaV3Ru4", "space_group": "R-3m", "property": "Bader charges", "method": {"name": "r²SCAN, with Bader's analysis of the density", "program": "our DFT code", "known_error": "In our tests on over 100 crystals, our DFT code's and VASP's mean charges of an element differed by 0.01 e in the median, and by about 0.3 e at most, in perchlorates, where our DFT code's match a calculation with all the electrons."}, "notes": ["Sites are numbered by element in the order of the structure's list, and are given only where an element's atoms differ by 0.05 e or more.", "A Bader charge is not an oxidation state: in a salt it's usually smaller, and in an alloy it also counts how the atoms share the space.", "Our own script averages the atoms' charges, and gives any maximum of the density on a bond between two like atoms of a non-metal or metalloid to those atoms.", "Electrons between the atoms, as in an electride, count as an atom's unless the density has a maximum there.", "The values leave out spin–orbit coupling.", "The remaining notes are on the crystal's structure and ground state.", "r²SCAN can give a metal moments that are too large, or that the real one lacks, and can choose the wrong order."], "structure": {"cell": {"a": 4.296, "c": 21.219}, "sites": [["Ta", "3a", 0, 0, 0], ["V", "3b", 0, 0, 0.5], ["V", "6c", 0, 0, 0.242], ["Ru", "6c", 0, 0, 0.1224], ["Ru", "6c", 0, 0, 0.3746]], "relaxed_in": "r²SCAN", "starting_structure": "a calculated one from the Alexandria database"}, "values": {"mean_charges_e": {"Ta": 1.29, "V": 1.09, "Ru": -1.14}, "charges_of_unlike_sites_e": {"Ru1": -1.21, "Ru2": -1.07}, "mean_basin_volumes_Å3": {"Ta": 12.6, "V": 9.7, "Ru": 17.9}}, "ground_state": {"method": "r²SCAN", "program": "our DFT code", "energy_above_hull_meV_per_atom": 57, "magnetic_order": "ferromagnetic"}, "run_times": {"this_property": ["Our DFT code, r²SCAN single point with Bader charges (8 atoms, 864 k-points, spin-polarised): 30 s on 16 vCPUs (AMD EPYC)."]}}